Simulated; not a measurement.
{"formula": "Mg4Sn5", "space_group": "I4/mmm", "property": "relaxed structure and formation energy", "method": {"name": "r²SCAN", "program": "dft", "known_error": "On alloys and other crystals with few anions or none in our tests, it missed measured formation enthalpies by 0.05 eV per atom and volumes by 1.5% on average. Its competing phases and elements may have used any of our builds. Put on one zero, their energies agreed within 0.13 meV per atom in nine of ten, but about one magnetic run in fifty ended in another state."}, "notes": ["A learned potential took the relaxation's first steps, and DFT finished it. No distortion of lower symmetry was looked for, except any that an order of spins or orbitals brings, so the crystal may be unstable against one.", "The values with spin–orbit coupling rest on a further run, with no atom moved. All the others leave it out.", "The hull is built from a list of measured and predicted phases of these elements, in the same method. Most of those were relaxed by a learned potential and then loosely by DFT, which in a few left the potential's cell as it was.", "The states at the Fermi level are averaged over about 0.1 eV.", "A label such as Sn1 counts that element's sites, in the structure's order.", "The formation energy is relative to hcp Mg and grey Sn.", "Our list of phases has no other structure of this formula, so none was compared.", "r²SCAN puts grey tin, the reference for Sn, about 0.1 eV per atom too far below white tin, the metal (against the real difference in Mehl et al., arXiv:2010.07168). So a metal's formation energy can be about 0.1 eV too high for each Sn atom, as our fit to measured intermetallics also finds, with a wide scatter. That changes its energy above the hull only where elemental Sn is a competing phase."], "structure": {"cell": {"a": 9.858, "c": 4.535}, "sites": [["Mg", "8i", 0.3318, 0, 0], ["Sn", "2a", 0, 0, 0], ["Sn", "8h", 0.3284, 0.3284, 0]], "relaxed_in": "r²SCAN", "before_relaxation": {"source": "a calculated one from the Alexandria database", "space_group": "I4/mmm", "cell": {"a": 10.183, "c": 4.344}, "sites": [["Mg", "8i", 0.3354, 0, 0], ["Sn", "2a", 0, 0, 0], ["Sn", "8h", 0.3279, 0.3279, 0]]}}, "values": {"formation_energy_eV_per_atom": 0.033, "energy_above_hull_meV_per_atom": 206, "cohesive_energy_eV_per_atom": 2.54, "band_gap_eV": 0.0, "states_at_fermi_level_per_eV_per_atom": 0.49, "unenhanced_sommerfeld_coefficient_mJ_per_K2_per_mol_of_atoms": 1.15, "density_g_per_cm3": 5.21, "volume_Å3_per_atom": 24.49, "magnetic_order": "none", "formation_energy_with_spin_orbit_eV_per_atom": 0.035, "band_gap_with_spin_orbit_eV": 0.0, "states_at_fermi_level_with_spin_orbit_per_eV_per_atom": 0.49, "dimensions_of_bonding": 3, "is_polar": false, "nearest_neighbours_Å": {"Sn–Sn": 3.15, "Mg–Sn": 3.24}, "neighbours": {"Mg": "7 Sn (6 at 3.24 and 1 at 3.27 Å) and 5 Mg (4 at 3.26 and 1 at 3.32 Å)", "Sn1": "4 Mg at 3.27 Å and 8 Sn at 3.30 Å [cuboctahedron]", "Sn2": "6 Sn (2 at 3.15, 2 at 3.30 and 2 at 3.38 Å) and 6 Mg at 3.24 Å"}, "lowest_mixture_of_other_formulas": [{"formula": "Mg2Sn", "space_group": "Fm-3m", "share_of_atoms": 0.667, "formation_energy_eV_per_atom": -0.26, "structure_is_from": "the Materials Project"}, {"formula": "Sn", "share_of_atoms": 0.333}], "energy_above_that_mixture_meV_per_atom": 206}, "notes_on_the_results": {"notes": ["No moments survive from a start with parallel spins."]}, "run_times": {"relaxation_and_ground_state": ["The learned potential PET-MAD, first guess at the structure, which DFT may not use (9 atoms): 17 s on 4 vCPUs (AMD EPYC).", "r²SCAN single point, 3 runs (9 atoms): from 11 s (160 k-points, light settings) to 15 s (160 k-points, spin-polarised, light settings) on 4 vCPUs (Intel Xeon), summing to 38 s.", "r²SCAN relaxation (9 atoms, 180 k-points, 8 steps): 53 s on 4 vCPUs (Intel Xeon).", "r²SCAN relaxation (9 atoms, 375 k-points, 8 steps): 25 s on 16 vCPUs (Intel Xeon).", "r²SCAN single point with band energies (9 atoms, 192 k-points, bands at 129 k-points): 14 s on 16 vCPUs (Intel Xeon).", "r²SCAN single point with density of states (9 atoms, 81 k-points, 648-point k-mesh for the density of states): 17 s on 4 vCPUs (Intel Xeon).", "r²SCAN+SOC single point with density of states (9 atoms, 81 k-points, 648-point k-mesh for the density of states): 35 s on 16 vCPUs (Intel Xeon).", "Together these used 28 vCPU-minutes."]}}